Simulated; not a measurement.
{"material": "amorphous B₄₆H₂₇N₂₇ at 2.363 g/cm³", "nominal_atomic_percent": {"B": 46.0, "H": 27.0, "N": 27.0}, "how_its_cells_were_made": "Learned potentials (NEPs) cooled 6 melts of about 122 atoms (starting temperature 3800 to 4000 K) at 8.4 to 33 K/ps, at the stated density. Of several coolings of each, the amorphous one of lowest energy was annealed by the learned potential PET-MAD. The amorphous ones were 3 from NEP89. VASP, in r²SCAN+rVV10 without spin, then relaxed each glass's atoms at 0 K. Springs hindered gas molecules from forming while it was hot. The density is an input. So fast a quench leaves far more dangling bonds than a real film has, and the composition may really crystallise or unmix.", "cells": 3, "density": {"method": "It's an input.", "g_per_cm3": 2.36}, "pressure": {"method": "The static pressure at that density, in r²SCAN+rVV10 by our DFT code.", "known_error": "It was within 1.5 GPa of VASP's in 19 films. It depends on the quench, and isn't a prediction of a deposited film's stress.", "caution": "Some of these results are doubtful; see the notes after them.", "gpa": 10.4, "notes_on_the_results": {"caution": ["At this density the quenched network is strongly compressed, so the values below aren't those of a film that is free of stress."]}}, "thermal_conductivity": {"method": "Calculated by the harmonic theory of Allen and Feldman, in r²SCAN+rVV10 without spin, by our plane-wave PAW DFT code. That relaxed each cell's atoms again at its volume, to 0.003 eV/Å, and found its force constants by perturbation theory, at 500 eV and the k-point (¼, ¼, ¼). They were interpolated to 4×4×4 wavevectors, with the long-ranged forces of the Born charges. A mode's diffusivity sums its couplings to the others by the heat flux, and we gave that sum's delta function a Gaussian's standard deviation of 2.3 meV, which is four spacings of the lower half of the modes. The modes have Bose–Einstein statistics, and the structure is frozen at every temperature. Anharmonicity, the long free paths of sound waves, any electrons' heat and a film's interfaces are left out.", "known_error": "It failed its check, and can read far too low. For 17 films of silicon nitride, silicon and carbon at room temperature, it gave a median 0.7 of the measured value, and 0.4 to 1.0 for eight in ten. It told them apart no better than one constant does. Hydrogenated silicon came out at a third of the measured value, and a bulk diamond-like carbon at under a tenth. Three carbon films read 0.8 to 1.5 at room temperature, and 0.4 to 0.9 at 100 K.", "numerical_tests": "In tests on ten networks' cells, more k-points moved the value at 300 K by 1% or less, and the Born charges' forces by up to 3%. Twice the atoms raised silicon's by 11%. VASP's force constants, with our own sum, agreed within about 1% in one cell.", "cautions": ["Some of these results are doubtful; see the notes after them."], "at_300_k_w_per_m_k": 1.45, "its_standard_error_over_the_cells": 0.03, "by_cell_at_300_k_w_per_m_k": {"1": 1.43, "2": 1.4, "3": 1.51}, "thermal_diffusivity_at_300_k_mm2_per_s": 0.621, "by_temperature_w_per_m_k": {"100 K": 0.417, "150 K": 0.722, "200 K": 1.0, "250 K": 1.24, "300 K": 1.45, "400 K": 1.74, "500 K": 1.94, "600 K": 2.08}, "notes_on_the_results": {"cautions": ["In every cell, halving or doubling the Gaussian changes the value at 100 K by 21 to 25%."]}}, "minimum_thermal_conductivity": {"method": "Cahill and Pohl's formula, for comparison, with the speeds of sound from Voigt's averages of VASP's r²SCAN+rVV10 elastic constants. For those a learned potential proposed how the ions follow a strain.", "known_error": "For 17 films, the value at 300 K was a median 0.75 of the measured one, and 0.55 to 1.5 for eight in ten. It told them apart no better than one constant does.", "longitudinal_and_transverse_speeds_km_per_s": [11.5, 6.74], "at_300_k_w_per_m_k": 2.0, "at_high_temperature_w_per_m_k": 4.1}, "thermodynamics": {"method": "Our harmonic sums over the same r²SCAN+rVV10 modes of our DFT code, at constant volume.", "known_error": "They weren't checked against measurements. They leave out anharmonicity, expansion, the glass transition and the configurational entropy.", "heat_capacity_j_per_g_k": {"100 K": 0.152, "150 K": 0.337, "200 K": 0.552, "250 K": 0.773, "300 K": 0.985, "400 K": 1.35, "500 K": 1.63, "600 K": 1.84}, "vibrational_entropy_at_300_k_j_per_k_and_mole_of_atoms": 5.33, "zero_point_energy_mev_per_atom": 185.0}, "vibrations": {"method": "Our sums over the same harmonic r²SCAN+rVV10 modes and Allen–Feldman diffusivities of our DFT code, with the cells pooled. A participation ratio is 1 where all atoms share a mode's energy equally.", "known_error": "They weren't checked against measurements. In four cells of various glasses, VASP's wavenumbers agreed within about 5 cm⁻¹ (root mean square). So small a cell describes the lowest band poorly, and overstates a localised mode's participation ratio.", "columns": ["per cent of the modes", "their mean diffusivity in mm²/s", "per cent of the conductivity at 300 K", "their mean participation ratio at Γ", "per cent of the infrared intensity at Γ, by the Born charges of every cell"], "by_wavenumber_per_cm": {"0 to 200": [2.7, 1.744, 20.6, 0.29, 0.7], "200 to 400": [11.1, 0.796, 33.7, 0.37, 2.5], "400 to 600": [15.1, 0.577, 25.0, 0.4, 5.0], "600 to 800": [16.4, 0.413, 13.3, 0.38, 7.7], "800 to 1000": [15.5, 0.265, 4.8, 0.32, 10.4], "1000 to 1200": [15.6, 0.187, 2.0, 0.27, 19.1], "1200 to 1400": [10.4, 0.156, 0.6, 0.16, 26.5], "1400 to 1600": [3.5, 0.129, 0.1, 0.08, 9.9], "1600 to 1800": [0.5, 0.001, 0.0, 0.01, 0.2], "1800 to 2000": [0.1, 0.0, 0.0, 0.01, 0.1], "2000 to 2200": [0.6, 0.008, 0.0, 0.01, 1.6], "2200 to 2400": [0.9, 0.005, 0.0, 0.01, 2.6], "2400 to 2600": [1.1, 0.011, 0.0, 0.01, 3.0], "2600 to 2800": [2.2, 0.002, 0.0, 0.01, 2.5], "2800 to 3000": [1.0, 0.005, 0.0, 0.01, 2.9], "3000 to 3200": [0.4, 0.004, 0.0, 0.01, 1.4], "3200 to 3400": [0.9, 0.003, 0.0, 0.01, 2.0], "3400 to 3600": [1.6, 0.001, 0.0, 0.01, 1.7], "3600 to 3800": [0.3, 0.0, 0.0, 0.01, 0.3]}}, "dielectric_response": {"method": "Perturbation theory in r²SCAN+rVV10 by our DFT code, on a shifted 2×2×2 mesh, with the ions' part from the harmonic modes at Γ. One soft mode can dominate that part in a cell, so these are medians over every cell.", "known_error": "These weren't checked against measurements, and defect levels in a quenched cell's gap can inflate them. In 16 cells the electronic constant was a median 7% above that of a method in VASP, and the static one 11%.", "electronic_dielectric_constant": 5.97, "static_dielectric_constant": 9.75, "mean_born_charges_e": {"B": 1.28, "H": -0.06, "N": -2.11}}, "notes_on_the_results": {"remarks": ["3 of the 6 melts ended with crystallites or stacked layers, and are left out."]}, "run_times": ["r²SCAN+rVV10 relaxation, perturbation theory with a field and Allen–Feldman sums in our DFT code, 3 runs (122 atoms): 442 to 472 s each on 16 vCPUs (AMD EPYC)."]}